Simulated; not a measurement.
{"material": "amorphous Ge₈₁W₁₄Ga₅ oxide", "family": "optical oxide films and glasses", "design": {"base": "Ge", "second": "W", "second_percent": 14, "third": "Ga", "third_percent": 5, "fourth": null, "fourth_percent": 0}, "nominal_atomic_percent": {"Ga": 1.61, "Ge": 26.0, "O": 67.9, "W": 4.49}, "method": "One cell of this glass, which learned potentials quenched from the melt and DFT then relaxed. One cell's values scatter about the glass's. Springs kept the hot anions from pairing. So fast a quench leaves more disorder than a real glass has, and the composition may really crystallise or unmix. VASP then calculated the cells in r²SCAN+rVV10 at one k-point, without spin. A cell counts as relaxed if no force is over 0.15 eV/Å. A learned potential proposes how the ions follow a strain or a field, and directions in which it slides are pinned. That can leave one cell's modulus a fifth too high. The moduli are Voigt's averages, an upper bound. Neighbours are counted within 1.32 times the cation's usual distance to its three nearest anions, and their means are over the cations. The mean bond length averages each kind of bond's median. The formation energy is from the elements' crystals and molecules, whose runs had their own cutoff and k-meshes, with no correction. The electrons' responses are plain r²SCAN's. The spectrum is of independent electrons on a finer mesh, with the empty bands raised by HSE06's shift. Tauc's line is fitted where α is 30,000 to 200,000 per cm, and no gap is given where it ends well below the cells' lowest transitions. The index is at 633 nm, from ε∞ in a finite field, with that spectrum's dispersion.", "check_against_measurements": {"summary": "Against measurements on dense films and bulk glasses of oxides and oxynitrides, this method's mean error, and its root-mean-square error in a change, were: density 1% low and 5% (45 cases); Young's modulus 18% low and 21% (29 cases); index 1% high and 3% (34 cases); dielectric constant κ 3% low and 37% (76 cases); Tauc gap 13% low and 23% (31 cases, and 1 with no value). Over amorphous materials of all sorts, they were 1% high and 2% for 50 bond lengths, and 1% high and 13% for 53 coordination numbers. No formation energy or thermal conductivity was compared.", "properties": {"density": {"bar": "met", "least_change_taken_as_resolved": "12%"}, "Young's modulus": {"bar": "missed, with an error in a change of 21% (23% among films), against a bar of 11% and 64% for predicting no change", "least_change_taken_as_resolved": "26%"}, "refractive index": {"bar": "missed, with an error in a change of 4.1% among films, against a bar of 3.5% and 19% for predicting no change", "least_change_taken_as_resolved": "7%"}, "dielectric constant κ": {"bar": "missed, with an error in a change of 37% (45% among films), against a bar of 15% and 90% for predicting no change", "least_change_taken_as_resolved": "57%"}, "Tauc gap": {"bar": "missed, with an error in a change of 23%, against a bar of 9% and 39% for predicting no change", "least_change_taken_as_resolved": "26%"}, "mean bond length": {"bar": "missed, with an error in a change of 2.7% among films, against a bar of 2% and 22% for predicting no change", "least_change_taken_as_resolved": "4%"}, "mean coordination number": {"bar": "missed, with an error in a change of 13% (15% among films), against a bar of 10% and 69% for predicting no change", "least_change_taken_as_resolved": "17%"}}}, "atoms_in_the_cell": {"Ga": 2, "Ge": 26, "O": 67, "W": 4}, "density_g_per_cm3": 4.196, "youngs_modulus_gpa": 41.815, "mean_coordination": 4.188, "mean_bond_length_angstrom": 1.775, "formation_energy_ev_per_atom": -1.788, "static_dielectric_constant": 6.628, "refractive_index": 1.704, "tauc_gap_ev": 4.467, "bulk_modulus_gpa": 25.477, "shear_modulus_gpa": 17.047, "electronic_dielectric_constant": 2.824, "hse06_gap_between_levels_at_gamma_ev": 4.5, "failures": [], "structure_from_the_learned_potential": {"cubic_cell_side_angstrom": 11.735, "positions_angstrom": {"Ga": [[6.547, 2.929, 3.894], [8.408, 0.788, 2.494]], "Ge": [[4.322, 4.38, 1.996], [0.421, 6.65, 0.091], [1.84, 5.912, 2.676], [2.747, 11.504, 7.653], [4.348, 7.477, 1.963], [8.319, 8.026, 3.211], [10.458, 10.362, 10.426], [5.775, 2.065, 10.557], [10.829, 9.076, 1.635], [7.671, 5.957, 8.031], [6.963, 10.496, 4.552], [7.93, 9.067, 9.174], [7.432, 4.994, 10.939], [2.405, 8.543, 7.154], [4.258, 1.684, 5.621], [3.377, 1.849, 0.631], [4.207, 9.054, 4.597], [1.234, 10.1, 3.606], [9.33, 5.732, 5.146], [1.75, 1.462, 3.547], [6.642, 7.96, 0.193], [6.062, 3.704, 6.748], [0.345, 7.365, 5.211], [2.831, 2.036, 9.424], [8.698, 1.282, 10.893], [10.112, 4.112, 11.58]], "O": [[11.631, 4.951, 8.344], [6.144, 5.069, 7.833], [0.99, 0.013, 4.123], [2.27, 3.669, 9.228], [7.307, 10.554, 8.403], [10.054, 9.923, 0.323], [1.978, 1.283, 8.092], [7.596, 11.514, 5.886], [11.652, 3.326, 10.853], [0.384, 9.008, 4.648], [3.789, 8.265, 6.105], [8.358, 5.234, 9.449], [5.283, 10.371, 4.927], [5.66, 1.474, 4.623], [3.016, 10.825, 9.239], [2.58, 8.304, 8.885], [1.61, 5.963, 10.548], [6.811, 2.126, 7.328], [5.017, 1.297, 0.217], [6.784, 4.117, 5.234], [0.969, 5.385, 1.284], [2.355, 1.45, 11.002], [10.194, 1.048, 3.109], [2.597, 1.182, 2.046], [0.407, 2.67, 3.516], [4.126, 0.283, 6.694], [4.972, 7.879, 3.554], [7.526, 8.835, 4.56], [0.527, 10.004, 2.016], [0.418, 10.607, 10.031], [7.226, 9.144, 10.769], [2.6, 7.413, 2.09], [9.74, 9.033, 3.004], [3.443, 3.597, 0.688], [9.678, 9.249, 9.298], [8.28, 2.511, 3.278], [1.227, 7.347, 6.714], [4.413, 3.172, 6.571], [7.403, 11.178, 3.049], [6.258, 3.692, 10.945], [2.937, 9.778, 3.647], [3.075, 4.777, 3.188], [9.131, 2.937, 10.657], [8.197, 0.888, 0.732], [7.184, 1.163, 9.876], [7.628, 7.885, 1.623], [10.458, 6.962, 5.62], [10.015, 4.197, 4.487], [7.52, 7.711, 8.143], [1.905, 10.218, 6.801], [5.584, 3.328, 2.438], [0.78, 8.232, 10.987], [8.607, 5.406, 6.677], [2.84, 9.791, 11.647], [6.526, 6.49, 11.003], [4.98, 5.913, 1.501], [9.229, 0.85, 7.72], [5.06, 8.488, 0.733], [4.586, 2.043, 9.269], [8.632, 4.949, 0.462], [11.15, 7.406, 1.359], [10.919, 5.628, 10.958], [0.83, 6.151, 4.066], [2.775, 2.06, 4.785], [9.838, 0.224, 10.16], [8.458, 6.36, 3.771], [10.406, 3.462, 1.573]], "W": [[0.757, 4.563, 9.767], [10.327, 2.863, 3.225], [7.601, 0.474, 7.571], [1.942, 9.515, 10.241]]}}, "structure_relaxed_by_dft": {"cubic_cell_side_angstrom": 11.492, "positions_angstrom": {"Ga": [[6.403, 2.797, 3.641], [8.153, 0.454, 2.246]], "Ge": [[4.242, 4.181, 1.78], [0.439, 6.522, 11.49], [1.894, 5.721, 2.679], [2.73, 11.177, 7.418], [4.403, 7.31, 2.088], [8.319, 7.912, 3.176], [10.355, 10.251, 10.234], [5.392, 2.131, 10.173], [10.819, 8.882, 1.635], [7.478, 5.884, 7.842], [7.02, 10.207, 4.701], [7.859, 8.997, 8.967], [6.968, 5.038, 10.722], [2.458, 8.116, 7.154], [4.146, 1.697, 5.447], [3.105, 1.669, 0.5], [4.368, 8.715, 4.754], [1.484, 9.688, 3.645], [9.067, 5.48, 4.982], [1.639, 1.248, 3.467], [6.547, 8.026, 0.217], [5.87, 3.846, 6.414], [0.405, 6.939, 5.225], [2.416, 1.991, 9.073], [8.222, 1.03, 10.759], [9.561, 4.03, 11.354]], "O": [[10.898, 5.019, 7.84], [5.868, 5.214, 7.504], [0.964, 11.296, 4.148], [1.65, 3.517, 8.748], [7.367, 10.502, 8.169], [10.104, 9.921, 0.423], [1.714, 1.076, 7.747], [7.702, 0.004, 5.737], [10.658, 3.223, 10.119], [0.642, 8.542, 4.619], [3.803, 7.734, 6.091], [7.995, 4.996, 9.26], [5.473, 9.883, 5.417], [5.52, 1.393, 4.44], [3.14, 10.683, 9.044], [2.754, 8.111, 8.884], [1.23, 5.917, 9.915], [6.63, 2.304, 7.071], [4.725, 1.147, 11.476], [6.588, 4.145, 4.857], [1.302, 5.39, 1.077], [1.968, 1.417, 10.673], [9.976, 0.925, 2.436], [2.432, 0.944, 1.936], [0.314, 2.442, 3.415], [4.098, 0.326, 6.549], [5.195, 7.646, 3.627], [7.732, 8.597, 4.699], [0.891, 9.572, 2.01], [0.544, 10.453, 9.764], [7.085, 9.196, 10.522], [2.689, 7.308, 2.501], [9.742, 8.937, 3.012], [3.233, 3.421, 0.554], [9.608, 9.034, 9.195], [8.086, 2.22, 3.06], [1.237, 6.928, 6.772], [4.237, 3.265, 6.258], [7.152, 10.725, 3.078], [5.741, 3.788, 10.623], [3.221, 9.692, 3.845], [3.105, 4.519, 3.097], [8.417, 2.647, 11.299], [7.569, 0.148, 0.575], [6.868, 1.264, 9.517], [7.648, 7.889, 1.555], [10.217, 6.695, 5.493], [9.656, 3.896, 4.364], [7.465, 7.637, 7.937], [1.992, 9.775, 6.675], [5.542, 3.122, 2.095], [1.011, 8.164, 10.974], [8.346, 5.15, 6.525], [2.977, 9.897, 0.015], [6.28, 6.637, 10.652], [4.877, 5.772, 1.377], [9.119, 1.281, 7.608], [4.988, 8.451, 0.902], [4.171, 2.18, 8.917], [8.196, 5.038, 0.46], [10.857, 7.19, 1.27], [10.576, 5.479, 10.781], [0.809, 5.715, 4.036], [2.638, 1.987, 4.64], [9.563, 0.288, 9.944], [8.352, 6.185, 3.552], [10.251, 3.674, 1.536]], "W": [[0.204, 4.538, 9.268], [10.034, 2.687, 2.995], [7.536, 0.736, 7.42], [2.101, 9.443, 10.126]]}}, "run_times": ["melt and quench on the learned potential PET-MAD-S 1.6 (with VASP's single points, to correct its pressure), 6 runs (98 to 103 atoms): 8,976 to 10,728 s each on 4 vCPUs (AMD EPYC).", "r²SCAN+rVV10 relaxation in VASP, 6 runs (98 to 103 atoms): 1,058 to 2,258 s each on 16 vCPUs (AMD EPYC, Intel Xeon).", "r²SCAN response to a field in VASP, 4 runs (98 to 103 atoms): 2,981 to 4,412 s each on 16 vCPUs (AMD EPYC, Intel Xeon).", "r²SCAN response to a field in VASP (again, by damped steps, as the Born charges had missed their sum rule), 2 runs (98 to 99 atoms): 4,474 to 4,830 s each on 16 vCPUs (AMD EPYC, Intel Xeon).", "r²SCAN+rVV10 force constants in VASP, 4 runs (98 to 103 atoms): 1,392 to 2,052 s each on 16 vCPUs (AMD EPYC, Intel Xeon).", "r²SCAN+rVV10 elastic constants in VASP, 6 runs (98 to 103 atoms): 2,169 to 3,056 s each on 16 vCPUs (AMD EPYC, Intel Xeon).", "HSE06 levels in VASP, 4 runs (98 to 103 atoms): 233 to 427 s each on 16 vCPUs (AMD EPYC).", "r²SCAN optical spectrum in VASP, 4 runs (98 to 103 atoms): 1,285 to 2,038 s each on 16 vCPUs (AMD EPYC)."]}